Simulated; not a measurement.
{"title": "As in place of Si, by its depth in Si(001)-2×1", "sort": "surface segregation", "process": "epitaxy on Si from the vapour, or its doping, pretreatment or contamination", "equation": "As (deep) + Si (shallow) → As (shallow) + Si (deep)", "surface": "Si(001)-2×1: rows of dimers, eight to a cell. It is clean.", "series": [{"series": "surface segregation, as the dopant changes (crystal: Si; face: (001)-2×1; cover: none)", "what_changes": "the dopant", "here": "As"}, {"series": "surface segregation, as the crystal changes (dopant: As; face: (001)-2×1; cover: none)", "what_changes": "the crystal", "here": "Si"}, {"series": "surface segregation, as the face changes (dopant: As; crystal: Si; cover: none)", "what_changes": "the face", "here": "(001)-2×1"}, {"series": "surface segregation, as the cover changes (dopant: As; crystal: Si; face: (001)-2×1)", "what_changes": "the cover", "here": "none"}, {"series": "surface segregation, as the strain changes (dopant: As; crystal: Si; face: (001)-2×1; cover: none)", "what_changes": "the strain", "here": "none"}, {"series": "surface segregation, as the top layers change (dopant: As; crystal: Si; face: (001)-2×1; cover: none)", "what_changes": "the top layers", "here": "the crystal's own"}], "method": {"slab": "The slab has 14 atomic layers, and was built at the bulk's r²SCAN+rVV10 lattice constants. Its lowest two layers are held, as is the underside's ending of H. The top's reconstruction and cover were chosen, and weren't tested against others. The dopant was relaxed from the lattice's sites. No other form, such as an interstitial, was searched for. For this record DFT relaxed all but the 64 held atoms of the slab's 256 (Si₂₂₃AsH₃₂), in a periodic cell of 15.37 by 15.37 Å at 90° (2.36 nm²) that is 32.5 Å high.", "dft": "Plane-wave PAW DFT in our DFT code, with a cutoff of 510 eV (around which the plane waves fade out), the single k-point (0.25, 0.25), Gaussian smearing of 0.02 eV and a dipole correction. Structures were converged on r²SCAN+rVV10's own forces, to 0.03 eV/Å unless a doubt says otherwise, by our optimiser, in which a learned potential only chooses the next point. Each energy is then a single point with a search for lower electronic states, magnetic ones included. The values in HSE06-D3(BJ), rev-vdW-DF2 and RPBE are such single points on r²SCAN+rVV10's structures, and not those methods' own minima or saddles. RPBE has no dispersion term, so can put a state that dispersion binds, as it does a large adsorbed molecule, far too high.", "search": "Each slab was relaxed by DFT from the built lattice, with no search for rebuilt forms, so a lower form may exist.", "warnings": "The optimiser's points go through the program's interface for dynamics, which can warn of a trajectory's energy whenever the search jumps to an unrelated structure. A real change of electronic state at a given structure shows against its single point, and is then listed as a doubt."}, "known_errors": ["This sort of step missed our check against measurements. Against 6 measured segregation enthalpies on Si(001) and Ge(001), r²SCAN+rVV10 was off by 0.29 eV on average (53% of their mean size), and too low in 4. On the same structures the error was 0.30 eV (53%) in HSE06-D3(BJ), 0.26 eV (47%) in rev-vdW-DF2, 0.28 eV (51%) in RPBE. Of 9 differences over 0.3 eV between those cases, r²SCAN+rVV10 had the right sign in 8, and was off by 0.39 eV (72%) on average. The references are all one laboratory's, from growth that may not have reached equilibrium, and no compound was checked.", "On our structures, mostly of non-metals, VASP's single points repeated 133 of r²SCAN+rVV10's barriers to 0.008 eV on average (1% of their mean size), and 159 reaction energies to 0.012 eV (1%). A finer k-mesh moved such values by under 0.01 eV on average (under 1%), and by 0.17 eV at most.", "Segregation energies can depend more on the k-mesh than that average, where the dopant gives a carrier. A dopant can also give its carrier to the surface's own states, and its energy then needn't have levelled off by the deep reference's layer.", "Energies are electronic ones, extrapolated to no smearing, with no zero-point, thermal or entropy terms and no spin–orbit coupling. They hold for this slab and coverage, and the slab's size wasn't varied for this case."], "doubts": ["Some of these results are doubtful; see the notes after them."], "values": [{"quantity": "segregation energy to the top atomic layer", "definition": "The neutral slab's energy with the As atom there, less that with it in the ninth atomic layer, so it's negative where the shallower site is favoured. There is one As atom to 236 Å² of the face, so neither state is the dilute bulk's.", "eV": {"r²SCAN+rVV10": -1.34, "HSE06-D3(BJ)": -1.31, "rev-vdW-DF2": -1.17, "RPBE": -1.22}, "agreement": "The slab's 3 methods with dispersion agree on the sign, and span 0.17 eV, or 13% of r²SCAN+rVV10's value. RPBE, without dispersion, has the same sign as r²SCAN+rVV10."}, {"quantity": "segregation energy to the second atomic layer", "definition": "As for the value before, at this site.", "eV": {"r²SCAN+rVV10": -0.33, "HSE06-D3(BJ)": -0.36, "rev-vdW-DF2": -0.33, "RPBE": -0.33}, "agreement": "The slab's 3 methods with dispersion agree on the sign, and span 0.03 eV, or 9% of r²SCAN+rVV10's value. RPBE, without dispersion, has the same sign as r²SCAN+rVV10."}, {"quantity": "segregation energy to the third atomic layer (between the dimer rows)", "definition": "As for the value before, at this site.", "eV": {"r²SCAN+rVV10": -0.08, "HSE06-D3(BJ)": -0.08, "rev-vdW-DF2": -0.1, "RPBE": -0.11}, "agreement": "The slab's 3 methods with dispersion agree on the sign, and span 0.02 eV. RPBE, without dispersion, has the same sign as r²SCAN+rVV10."}, {"quantity": "segregation energy to the third atomic layer (under a dimer row)", "definition": "As for the value before, at this site.", "eV": {"r²SCAN+rVV10": -0.33, "HSE06-D3(BJ)": -0.34, "rev-vdW-DF2": -0.29, "RPBE": -0.28}, "agreement": "The slab's 3 methods with dispersion agree on the sign, and span 0.05 eV, or 15% of r²SCAN+rVV10's value. RPBE, without dispersion, has the same sign as r²SCAN+rVV10."}, {"quantity": "segregation energy to the fourth atomic layer (between the dimer rows)", "definition": "As for the value before, at this site.", "eV": {"r²SCAN+rVV10": -0.13, "HSE06-D3(BJ)": -0.13, "rev-vdW-DF2": -0.13, "RPBE": -0.14}, "agreement": "The slab's 3 methods with dispersion agree on the sign, and span 0.00 eV, or 0% of r²SCAN+rVV10's value. RPBE, without dispersion, has the same sign as r²SCAN+rVV10."}, {"quantity": "segregation energy to the fourth atomic layer (under a dimer row)", "definition": "As for the value before, at this site.", "eV": {"r²SCAN+rVV10": -0.43, "HSE06-D3(BJ)": -0.44, "rev-vdW-DF2": -0.37, "RPBE": -0.36}, "agreement": "The slab's 3 methods with dispersion agree on the sign, and span 0.07 eV, or 16% of r²SCAN+rVV10's value. RPBE, without dispersion, has the same sign as r²SCAN+rVV10."}, {"quantity": "segregation energy to the sixth atomic layer", "definition": "As for the value before, at this site.", "eV": {"r²SCAN+rVV10": -0.12, "HSE06-D3(BJ)": -0.13, "rev-vdW-DF2": -0.11, "RPBE": -0.12}, "agreement": "The slab's 3 methods with dispersion agree on the sign, and span 0.02 eV, or 17% of r²SCAN+rVV10's value. RPBE, without dispersion, has the same sign as r²SCAN+rVV10."}], "notes": ["HSE06-D3(BJ)'s values are less sure, since the program warned of the state “As in the top atomic layer”, the state “As in the second atomic layer”, the state “As in the third atomic layer (between the dimer rows)”, the state “As in the third atomic layer (under a dimer row)”, the state “As in the fourth atomic layer (between the dimer rows)”, the state “As in the fourth atomic layer (under a dimer row)”, the state “As in the sixth atomic layer” and the state “As in the ninth atomic layer” (dispersion reference change, gap may close)."], "states": {"about": "All of these are r²SCAN+rVV10's, unless a key names another method. An atom's number is its place in the cell, and a bonded neighbour is any atom within about 1.3 times the sum of the covalent radii, which at a saddle can be a mere contact. Bader's charges are left out where their basins were doubtful, and on a slab with covalent bonds between like atoms, where their signs can mislead. Löwdin's are on another scale, and are too positive by the electrons that their orbitals miss, as their mean shows. Atoms' moments are Hirshfeld's. A slab's gap and edges are those of the whole thin slab at its k-points, surface states and underside included, so they aren't the material's own. Those points omit Γ, so they can overstate even the slab's gap, and serve only to compare states. The dipole is the whole cell's, and is positive where its positive end is on top.", "each": [{"state": "As in the top atomic layer", "formula": "Si₂₂₃AsH₃₂", "forms_relaxed_by_dft": 2, "bonded_neighbours_Å": {"As11": "Si12 2.42, Si27 2.43, Si23 2.43"}, "loewdin_charges_e": {"As11": -0.1, "mean of all atoms": 0.04}, "moments_muB": {"cell": 1.0, "Si12": 0.56}, "gap_eV": {"r²SCAN+rVV10": 0.58, "HSE06-D3(BJ)": 0.94}, "band_edges_from_the_vacuum_eV": {"r²SCAN+rVV10": {"highest_filled": -5.3, "lowest_empty": -4.72}, "HSE06-D3(BJ)": {"highest_filled": -5.46, "lowest_empty": -4.51}}, "dipole_e_Å": -0.31, "positions_Å": "As11 8.24 7.69 24.70; Si12 10.64 7.69 24.41; Si23 7.83 5.75 23.29; Si27 7.83 9.62 23.29"}, {"state": "As in the second atomic layer", "formula": "Si₂₂₃AsH₃₂", "forms_relaxed_by_dft": 4, "bonded_neighbours_Å": {"As23": "Si11 2.38, Si39 2.41, Si38 2.44, Si7 2.49"}, "loewdin_charges_e": {"As23": 0.04, "mean of all atoms": 0.04}, "moments_muB": {"cell": 1.0, "Si8": 0.24, "Si11": 0.12, "Si3": 0.11}, "gap_eV": {"r²SCAN+rVV10": 0.23, "HSE06-D3(BJ)": 0.37}, "band_edges_from_the_vacuum_eV": {"r²SCAN+rVV10": {"highest_filled": -4.97, "lowest_empty": -4.74}, "HSE06-D3(BJ)": {"highest_filled": -4.92, "lowest_empty": -4.55}}, "dipole_e_Å": -0.36, "positions_Å": "Si7 8.33 3.84 24.81; Si11 8.72 7.79 23.97; As23 7.81 5.71 23.25; Si38 5.71 5.78 22.00; Si39 9.68 5.74 21.72"}, {"state": "As in the third atomic layer (between the dimer rows)", "formula": "Si₂₂₃AsH₃₂", "forms_relaxed_by_dft": 2, "bonded_neighbours_Å": {"As38": "Si54 2.44, Si58 2.44, Si23 2.45, Si22 2.45"}, "loewdin_charges_e": {"As38": 0.05, "mean of all atoms": 0.04}, "moments_muB": {"cell": 1.0}, "gap_eV": {"r²SCAN+rVV10": 0.14, "HSE06-D3(BJ)": 0.17}, "band_edges_from_the_vacuum_eV": {"r²SCAN+rVV10": {"highest_filled": -4.9, "lowest_empty": -4.76}, "HSE06-D3(BJ)": {"highest_filled": -4.78, "lowest_empty": -4.61}}, "dipole_e_Å": -0.43, "positions_Å": "Si22 3.66 5.88 23.32; Si23 7.88 5.65 23.32; As38 5.77 5.77 22.07; Si54 5.74 3.79 20.63; Si58 5.79 7.74 20.63"}, {"state": "As in the third atomic layer (under a dimer row)", "formula": "Si₂₂₃AsH₃₂", "forms_relaxed_by_dft": 2, "bonded_neighbours_Å": {"As39": "Si55 2.38, Si59 2.38, Si23 2.43, Si24 2.43"}, "loewdin_charges_e": {"As39": 0.06, "mean of all atoms": 0.04}, "moments_muB": {"cell": 1.0, "Si8": 0.17, "Si11": 0.17, "Si16": 0.11, "Si3": 0.11}, "gap_eV": {"r²SCAN+rVV10": 0.21, "HSE06-D3(BJ)": 0.34}, "band_edges_from_the_vacuum_eV": {"r²SCAN+rVV10": {"highest_filled": -4.95, "lowest_empty": -4.74}, "HSE06-D3(BJ)": {"highest_filled": -4.89, "lowest_empty": -4.55}}, "dipole_e_Å": -0.41, "positions_Å": "Si23 7.80 5.68 23.31; Si24 11.42 5.85 23.31; As39 9.61 5.77 21.70; Si55 9.60 3.77 20.40; Si59 9.62 7.76 20.40"}, {"state": "As in the fourth atomic layer (between the dimer rows)", "formula": "Si₂₂₃AsH₃₂", "forms_relaxed_by_dft": 2, "bonded_neighbours_Å": {"As58": "Si75 2.44, Si74 2.45, Si38 2.45, Si42 2.45"}, "loewdin_charges_e": {"As58": 0.04, "mean of all atoms": 0.04}, "moments_muB": {"cell": 1.0}, "gap_eV": {"r²SCAN+rVV10": 0.14, "HSE06-D3(BJ)": 0.17}, "band_edges_from_the_vacuum_eV": {"r²SCAN+rVV10": {"highest_filled": -4.91, "lowest_empty": -4.78}, "HSE06-D3(BJ)": {"highest_filled": -4.79, "lowest_empty": -4.63}}, "dipole_e_Å": -0.51, "positions_Å": "Si38 5.76 5.71 22.11; Si42 5.76 9.66 22.11; As58 5.79 7.69 20.66; Si74 3.86 7.69 19.15; Si75 7.70 7.69 19.16"}, {"state": "As in the fourth atomic layer (under a dimer row)", "formula": "Si₂₂₃AsH₃₂", "forms_relaxed_by_dft": 2, "bonded_neighbours_Å": {"As59": "Si76 2.39, Si75 2.39, Si43 2.42, Si39 2.42"}, "loewdin_charges_e": {"As59": 0.0, "mean of all atoms": 0.04}, "moments_muB": {"cell": 1.0, "Si11": 0.18, "Si8": 0.13, "Si16": 0.13, "Si3": 0.12}, "gap_eV": {"r²SCAN+rVV10": 0.2, "HSE06-D3(BJ)": 0.31}, "band_edges_from_the_vacuum_eV": {"r²SCAN+rVV10": {"highest_filled": -4.94, "lowest_empty": -4.74}, "HSE06-D3(BJ)": {"highest_filled": -4.88, "lowest_empty": -4.57}}, "dipole_e_Å": -0.47, "positions_Å": "Si39 9.61 5.70 21.85; Si43 9.61 9.68 21.84; As59 9.63 7.69 20.46; Si75 7.61 7.69 19.17; Si76 11.64 7.69 19.18"}, {"state": "As in the sixth atomic layer", "formula": "Si₂₂₃AsH₃₂", "forms_relaxed_by_dft": 2, "bonded_neighbours_Å": {"As87": "Si102 2.41, Si75 2.42, Si71 2.42, Si103 2.43"}, "loewdin_charges_e": {"As87": 0.04, "mean of all atoms": 0.04}, "moments_muB": {"cell": 1.0}, "gap_eV": {"r²SCAN+rVV10": 0.15, "HSE06-D3(BJ)": 0.19}, "band_edges_from_the_vacuum_eV": {"r²SCAN+rVV10": {"highest_filled": -4.92, "lowest_empty": -4.77}, "HSE06-D3(BJ)": {"highest_filled": -4.81, "lowest_empty": -4.62}}, "dipole_e_Å": -0.7, "positions_Å": "Si71 7.62 3.79 19.24; Si75 7.66 7.74 19.24; As87 7.65 5.77 17.84; Si102 5.71 5.76 16.41; Si103 9.66 5.77 16.48"}, {"state": "As in the ninth atomic layer", "formula": "Si₂₂₃AsH₃₂", "forms_relaxed_by_dft": 2, "bonded_neighbours_Å": {"As139": "Si122 2.42, Si151 2.42, Si155 2.42, Si123 2.43"}, "loewdin_charges_e": {"As139": 0.04, "mean of all atoms": 0.04}, "moments_muB": {"cell": 1.0}, "gap_eV": {"r²SCAN+rVV10": 0.15, "HSE06-D3(BJ)": 0.18}, "band_edges_from_the_vacuum_eV": {"r²SCAN+rVV10": {"highest_filled": -4.92, "lowest_empty": -4.77}, "HSE06-D3(BJ)": {"highest_filled": -4.8, "lowest_empty": -4.62}}, "dipole_e_Å": -1.01, "positions_Å": "Si122 5.72 7.69 15.14; Si123 9.67 7.69 15.19; As139 7.70 7.69 13.76; Si151 7.69 5.71 12.37; Si155 7.69 9.66 12.37"}]}, "notes_on_the_results": {"doubts": ["In the deep reference the dopant's carrier lies mostly on atoms of the surface. So that is no neutral dopant in the bulk, and each value depends on the reference's depth, through the two charges' attraction."]}, "run_times": ["a run of our DFT code that needed more memory, 18 runs (256 atoms): 334 to 2,508 s each on 16 vCPUs (AMD EPYC).", "r²SCAN+rVV10 relaxation in our DFT code, with the learned potential PET-MAD choosing the steps, 18 runs (256 atoms): 253 to 5,259 s each on 32 vCPUs (AMD EPYC, Intel Xeon).", "r²SCAN+rVV10 single point in our DFT code, with a search for lower electronic states, 18 runs (256 atoms): 287 to 740 s each on 16 vCPUs (AMD EPYC).", "rev-vdW-DF2 single point in our DFT code, with a search for lower electronic states, 8 runs (256 atoms): 209 to 565 s each on 16 vCPUs (AMD EPYC).", "RPBE single point in our DFT code, with a search for lower electronic states, 8 runs (256 atoms): 147 to 358 s each on 16 vCPUs (AMD EPYC).", "HSE06-D3(BJ) single point in our DFT code, with a search for lower electronic states, 5 runs (256 atoms): 35 to 45 s each on one H200.", "HSE06-D3(BJ) single point in our DFT code, with a search for lower electronic states, 3 runs (256 atoms): 37 to 43 s each on one H100."]}